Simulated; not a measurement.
{"formula": "La3Mn2Sb3O14", "space_group": "R-3m", "property": "band gap and magnetic moments under pressure", "method": {"name": "r²SCAN+U (U = 1.7 eV on Mn), from cells of slightly less and more volume with the shape and atoms relaxed, at 0 K", "program": "dft", "known_error": "In our tests of r²SCAN on nine mostly stiff crystals without moments, the gap's dE/d ln V was on average 1.0 eV from the measured one and its dE/dP 7 meV per GPa, though a soft crystal's error per GPa can be many times that, and those tests say nothing of a magnet's slopes."}, "notes": ["The slopes leave out spin–orbit coupling, which can change them.", "The remaining notes are on the crystal's structure and ground state.", "In our tests on oxides of divalent Mn or Ni, the gap in r²SCAN with a U was mostly too narrow, by up to 1.8 eV.", "r²SCAN+U can choose the wrong magnetic order, or give one to a crystal that really has none."], "caution": "Some of these results are doubtful; see the notes after them.", "values": {"gap_slope_with_pressure_meV_per_GPa": 5.4, "gap_slope_with_log_volume_eV": -0.88, "least_direct_gap_slope_with_log_volume_eV": -0.88, "log_moment_slope_with_log_volume": 0.03, "hydrostatic_bulk_modulus_GPa": 163}, "structure": {"cell": {"a": 7.566, "c": 17.813}, "sites": [["La", "9d", 0.5, 0, 0.5], ["Mn", "3a", 0, 0, 0], ["Mn", "3b", 0, 0, 0.5], ["Sb", "9e", 0.5, 0, 0], ["O", "6c", 0, 0, 0.1131], ["O", "18h", 0.1312, 0.8688, 0.6852], ["O", "18h", 0.1472, 0.8528, 0.4415]], "relaxed_in": "r²SCAN+U (U = 1.7 eV on Mn)", "starting_structure": "a calculated one from the Materials Project"}, "ground_state": {"method": "r²SCAN+U", "program": "dft", "energy_above_hull_meV_per_atom": 0, "band_gap_eV": 1.59, "band_gap_with_spin_orbit_eV": 1.59, "magnetic_order": "ferrimagnetic", "kind_of_order_is_decided_in_this_method": false}, "notes_on_the_results": {"notes": ["With 2% less and more volume (steps of 0.02 in ln V), and the shape and atoms relaxed, in the same magnetic order, the pressure changes by +3.40 and −3.12 GPa, which is a bulk modulus of 163 GPa. Each 1% of volume changes a by 0.34% and c by 0.31%.", "The r²SCAN+U gap changes by +17 meV when squeezed and by −18 meV when stretched, so dE/d ln V is −0.88 eV and dE/dP is 5.4 meV per GPa.", "The gap stays direct, so the least direct gap has nearly the same slope.", "The integral of the spin density's size, which is 0.45 μB per atom, changes by −0.07% when squeezed and by +0.07% when stretched, so d ln m/d ln V is 0.03.", "A slope of under 1 eV in the volume is within the method's error, so even its sign is unsure.", "The remaining notes are on the crystal's structure and ground state.", "The magnetic order is undecided, since the lowest states are too close to rank with confidence."]}, "run_times": {"this_property": ["r²SCAN+U relaxation in a fixed cell, 5 runs (22 atoms, 5×5×5 k-mesh, spin-polarised): from 13 s (1 step) to 28 s (4 steps) on 16 vCPUs (AMD EPYC), summing to 1.7 min.", "r²SCAN+U single point with band energies, 3 runs (22 atoms, 5×5×5 k-mesh, bands at 14 k-points, spin-polarised): 14 s each on 16 vCPUs (AMD EPYC), summing to 42 s.", "Together these used 39 vCPU-minutes."]}}